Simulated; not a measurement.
{"formula": "AgCuZrTe3", "space_group": "C2/m", "property": "Seebeck coefficient against doping and temperature", "of": {"carriers": "electrons"}, "method": {"name": "Boltzmann equation at a constant relaxation time, on r²SCAN's bands with spin–orbit coupling and without rVV10", "program": "The DFT code and BoltzTraP2 26.3.1", "known_error": "In our tests on 18 doped crystals with gaps under 1 eV in r²SCAN, it missed 76 measured coefficients by 24 μV/K in the median, and nine in ten by under 100. Our checks add no k-points between the lines that a note describes, so a value can occasionally be off by several times what they show, above all where many bands cross near an edge, as in a supercell."}, "notes": ["The undoped values hang on the gap, and the coefficient above all on the assumption that electrons and holes have the same relaxation time.", "Each mass is that of one parabolic band with as many electrons and the same conductivity or Seebeck coefficient. Those are of the electrons alone, and count the undoped crystal's own among them.", "While one sign of carrier conducts, the coefficient depends on how the relaxation time changes with energy, and not on its length. The second set of values has scattering in proportion to the density of states, which in doped crystals missed measurements by more, nearly always falling short, and sometimes had the wrong sign.", "The highest power factor is sought among the dopings of 10¹⁷ to 10²¹ per cm³ that give the coefficient the carriers' own sign, and leave the Fermi level within 0.5 eV of the gap.", "Doping only moves the Fermi level in the static crystal's bands, which is crude at 10²¹ per cm³. Phonon drag and polarons are left out, and whether the crystal can be so doped or so heated isn't calculated.", "The remaining notes are on the crystal's structure and ground state.", "r²SCAN+rVV10 puts Cu's and Ag's filled d levels too high, so such a compound's gap is typically 0.6 to 1.1 eV too narrow, and can close.", "With spin–orbit coupling a gap in r²SCAN+rVV10 is usually too narrow, so it needn't be nearer the real one than the gap without."], "caution": "Some of these results are doubtful; see the notes after them.", "values": {"net_doping_per_cm3": [1e+18, 1e+19, 1e+20, 1e+21], "seebeck_coefficient_microvolt_per_K": {"300 K": [-530, -390, -190, -23], "600 K": [8, -202, -234, -59], "900 K": [20, -24, -211, -90]}, "seebeck_coefficient_with_scattering_by_density_of_states_microvolt_per_K": {"300 K": [-255, -376, -183, 3], "600 K": [189, 60, -209, -20], "900 K": [113, 94, -110, -43]}, "seebeck_coefficient_by_axis_microvolt_per_K": {"best conducting": {"300 K": [-541, -391, -191, -18], "600 K": [-44, -238, -233, -47], "900 K": [-26, -69, -217, -75]}, "second": {"300 K": [-523, -386, -187, -39], "600 K": [68, -164, -229, -90], "900 K": [75, 29, -204, -124]}, "third": {"300 K": [-340, -391, -197, -60], "600 K": [237, 78, -257, -126], "900 K": [194, 168, -150, -162]}}, "conductivity_over_relaxation_time_1e18_per_ohm_m_s": {"300 K": [0.035, 0.33, 3.5, 26], "600 K": [0.49, 0.56, 3.3, 25], "900 K": [1.9, 1.9, 3.4, 23]}, "conductivity_over_relaxation_time_by_axis_1e18_per_ohm_m_s": {"best conducting": {"300 K": [0.085, 0.81, 8.5, 63], "600 K": [1.1, 1.3, 8.1, 59], "900 K": [4.0, 4.0, 8.0, 53]}, "second": {"300 K": [0.016, 0.15, 1.6, 9.5], "600 K": [0.24, 0.26, 1.5, 11], "900 K": [0.99, 0.97, 1.6, 11]}, "third": {"300 K": [0.0046, 0.037, 0.38, 4.5], "600 K": [0.18, 0.13, 0.43, 5.4], "900 K": [0.75, 0.68, 0.67, 5.9]}}, "undoped_seebeck_coefficient_microvolt_per_K": {"300 K": 113, "600 K": 36, "900 K": 25}, "undoped_seebeck_coefficient_with_scattering_by_density_of_states_microvolt_per_K": {"300 K": 428, "600 K": 197, "900 K": 114}, "undoped_seebeck_coefficient_by_axis_microvolt_per_K": {"best conducting": {"300 K": 46, "600 K": -16, "900 K": -21}, "second": {"300 K": 208, "600 K": 97, "900 K": 80}, "third": {"300 K": 354, "600 K": 245, "900 K": 196}}, "undoped_conductivity_over_relaxation_time_1e18_per_ohm_m_s": {"300 K": 0.015, "600 K": 0.5, "900 K": 1.9}, "undoped_conductivity_over_relaxation_time_by_axis_1e18_per_ohm_m_s": {"best conducting": {"300 K": 0.032, "600 K": 1.1, "900 K": 4.0}, "second": {"300 K": 0.0075, "600 K": 0.25, "900 K": 1.0}, "third": {"300 K": 0.006, "600 K": 0.19, "900 K": 0.75}}, "undoped_carriers_of_each_sign_per_cm3": {"300 K": 1.6e+17, "600 K": 5.9e+18, "900 K": 2.7e+19}, "fermi_level_above_the_conduction_band_bottom_eV": {"300 K": [-0.12, -0.06, 0.02, 0.22], "600 K": [-0.18, -0.14, -0.03, 0.2], "900 K": [-0.19, -0.18, -0.08, 0.18]}, "conductivity_mass_in_electron_masses": {"300 K": [0.86, 0.85, 0.81, 1.1], "600 K": [0.85, 0.85, 0.86, 1.1], "900 K": [0.94, 0.94, 0.95, 1.2]}, "seebeck_mass_in_electron_masses": {"300 K": [2.1, 2.1, 1.9, 0.76], "600 K": [1.5, 1.5, 1.4, 1.0], "900 K": [1.3, 1.3, 1.3, 1.1]}, "highest_power_factor_over_relaxation_time_1e10_W_per_m_K2_s": {"300 K": 13, "600 K": 20, "900 K": 26}, "doping_at_that_power_factor_per_cm3": {"300 K": 1e+20, "600 K": 2e+20, "900 K": 4e+20}, "seebeck_coefficient_at_that_power_factor_microvolt_per_K": {"300 K": -170, "600 K": -176, "900 K": -160}, "gap_of_these_bands_eV": 0.27}, "structure": {"cell": {"a": 20.537, "b": 4.095, "c": 7.612, "beta": 95.57}, "sites": [["Ag", "4i", 0.2038, 0, 0.4486], ["Cu", "4i", 0.4562, 0, 0.8586], ["Zr", "4i", 0.1453, 0, 0.0577], ["Te", "4i", 0.0716, 0, 0.3452], ["Te", "4i", 0.2542, 0, 0.7998], ["Te", "4i", 0.4149, 0, 0.1685]], "relaxed_in": "r²SCAN+rVV10", "starting_structure": "a calculated one, made by putting other elements into a structure from the Materials Project or the Crystallography Open Database and relaxing it with the learned potential PET-OMat"}, "ground_state": {"method": "r²SCAN+rVV10", "program": "dft", "energy_above_hull_meV_per_atom": 0, "magnetic_order": "none"}, "notes_on_the_results": {"notes": ["The undoped crystal's own electrons and holes change the coefficient by 10 μV/K or more up to 10¹⁸ per cm³ at 300 K, up to 10¹⁹ at 600 K and up to 10²⁰ at 900 K, and the second set's often at heavier doping and lower temperature too. Those values, of which some even have their sign reversed, hang on the gap, and on giving electrons and holes the same relaxation time. r²SCAN usually makes a gap too narrow. HSE06 gives these bands a gap of 0.54 eV.", "The bands have a gap of 0.27 eV, against a gap of 0.39 eV without spin–orbit coupling.", "Within 0.3 eV of their bottom, the conduction bands have minima at the zone-boundary point k = (0, 0, 0.5) (one valley), at a point near k = (0.99, 0.39, −0.5) (2 valleys, 0.21 eV higher) and at the zone-boundary point k = (1, 0, −0.5) (one valley, 0.28 eV higher). Here k is in the reciprocal axes of the conventional cell. Valleys with a barrier of under 15 meV between them count as one. Where two bands cross, the interpolation can make the crossing look like a valley.", "The sums count the calculated bands' states within 1.2 eV of the band edges, with BoltzTraP2's limit on the Fermi function's argument (fd._FD_XMAX) set to 60. For the second set, our script finds the mean squared velocity at each energy in bins of 0.005 meV, on up to eight randomly shifted k-meshes.", "BoltzTraP2 interpolated the bands from 490 k-points that symmetry leaves distinct, and misses further points near the edges by about 1 meV. The crystal's lattice planes lie up to 10.2 Å apart, so each k-point near a band edge was put on a line of 12 across the zone, at right angles to those planes. As a check, the sums were repeated with lines of half as many, and with a Fourier series that is smoother from one line to the next, and on a coarser mesh of the interpolated bands, each time with other random shifts. That changes the given tables of Seebeck coefficients and conductivities by 2% or less, with a coefficient's size taken as at least 86 μV/K and at most 500.", "The values without an axis are for grains of all orientations side by side. In so low a symmetry the axes are the conductivity's principal ones, which are found anew at each doping and temperature. It can conduct under 5% as well along the third as it does at best, so the coefficient there is of little use, and a few carriers of the other sign can set it."]}, "run_times": {"this_property": ["r²SCAN single point, 2 runs (12 atoms): 12 s (36 k-points) and 27 s (135 k-points) on 4 vCPUs (AMD EPYC).", "r²SCAN single point with band energies, 2 runs (12 atoms, 80 k-points): 10 s (bands at 45 k-points) and 23 s (bands at 131 k-points) on 16 vCPUs (AMD EPYC).", "r²SCAN single point with band energies, 3 runs (12 atoms, 80 k-points, bands at 10 k-points): 18 to 29 s each on 4 vCPUs (AMD EPYC), summing to 76 s.", "r²SCAN+SOC single point with band energies, 3 runs (12 atoms, 60 k-points): from 47 s (bands at 40 k-points) to 78 s (bands at 144 k-points) on 16 vCPUs, summing to 2.9 min.", "r²SCAN+SOC single point with band energies, 2 runs (12 atoms, 60 k-points, bands at 121 k-points): 2.6 to 2.9 min each on 16 vCPUs (Intel Xeon).", "BoltzTraP2, band interpolation and Boltzmann transport, 4 runs (12 atoms, 11 bands): from 9 s to 38 s (both of those: 490 irreducible k-points) on 4 vCPUs, summing to 70 s.", "BoltzTraP2, band interpolation and search for valleys (12 atoms, 11 bands, 254 irreducible k-points): 3 s on 4 vCPUs (AMD EPYC).", "Together these used 2.6 vCPU-hours."]}}